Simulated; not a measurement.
{"formula": "Mo2GaC", "space_group": "P6_3/mmc", "property": "phonon spectrum", "method": {"name": "harmonic phonons by finite displacements in r²SCAN", "program": "The DFT code for the forces and phonopy 4.13 for the interpolation, with our own scripts for the force constants and sums", "known_error": "In our tests on crystals that r²SCAN makes metals without moments, the entropy at 298 K was typically 2% from the measured one and at worst 13% too low (13 crystals), the highest optical frequency at Γ, without any longitudinal shift, typically 4% and at worst 14% (14), and the zone's boundary wasn't tested."}, "notes": ["The force constants are from frozen waves at 8 distinct wavevectors, on a superlattice that is at least 12 Å across.", "The electrons are smeared by 0.15 eV, which weakens any anomaly that comes from the Fermi surface.", "The sums over the modes are given whether or not the crystal survives to each temperature, and leave out anharmonicity, thermal expansion and the electrons' part.", "The k-points can move a metal's low modes far: in our tests a denser mesh raised one by half in one metal, and made a large imaginary one real in another.", "An instability that the Fermi surface causes between the calculated wavevectors could be missed, as could a weak one to a uniform strain.", "The Debye temperature is that of a Debye spectrum with the same mean frequency, and can lie far from the usual one, which rests on the sound waves.", "The dispersion's lines are in the reciprocal axes of the conventional cell, and run from Γ up to the wave that doubles the primitive cell. A point with * is interpolated, which is least sure for the lowest branches, and can make a real mode imaginary."], "structure": {"cell": {"a": 3.056, "c": 13.09}, "sites": [["Mo", "4f", "1/3", "2/3", 0.5889], ["Ga", "2c", "1/3", "2/3", 0.25], ["C", "2a", 0, 0, 0]], "relaxed_in": "r²SCAN", "starting_structure": "a calculated one from the Materials Project"}, "values": {"has_imaginary_modes": false, "highest_frequency_cm-1": 647, "optical_frequencies_at_gamma_cm-1": [80, 80, 101, 101, 114, 121, 121, 176, 178, 178, 182, 182, 243, 251, 277, 573, 573, 577, 577, 606, 609], "frequencies_at_zone_boundary_cm-1": {"A": [49, 49, 49, 49, 74, 74, 114, 114, 114, 114, 180, 180, 180, 180, 207, 207, 271, 271, 575, 575, 575, 575, 607, 607], "M": [91, 101, 105, 113, 133, 135, 150, 163, 167, 170, 178, 193, 197, 215, 218, 221, 230, 247, 532, 539, 541, 545, 626, 638], "L": [103, 103, 103, 103, 141, 141, 148, 148, 175, 175, 187, 187, 204, 204, 215, 215, 244, 244, 536, 536, 543, 543, 633, 633]}, "dispersion_cm-1": {"(ζ, 0, 0)": {"ζ = 0": [0, 0, 0, 80, 80, 101, 101, 114, 121, 121, 176, 178, 178, 182, 182, 243, 251, 277, 573, 573, 577, 577, 606, 609], "ζ = 1/8*": [56, 58, 69, 97, 103, 103, 108, 125, 136, 139, 174, 178, 183, 195, 200, 247, 249, 272, 570, 571, 589, 590, 604, 609], "ζ = 1/4": [59, 88, 105, 107, 130, 131, 140, 140, 165, 167, 172, 179, 187, 211, 224, 249, 253, 259, 555, 563, 563, 566, 636, 644], "ζ = 3/8*": [82, 99, 105, 118, 132, 135, 154, 162, 167, 173, 181, 184, 186, 210, 223, 238, 249, 252, 541, 544, 546, 548, 640, 643], "ζ = 1/2": [91, 101, 105, 113, 133, 135, 150, 163, 167, 170, 178, 193, 197, 215, 218, 221, 230, 247, 532, 539, 541, 545, 626, 638]}, "(ζ, ζ, 0)": {"ζ = 0": [0, 0, 0, 80, 80, 101, 101, 114, 121, 121, 176, 178, 178, 182, 182, 243, 251, 277, 573, 573, 577, 577, 606, 609], "ζ = 1/6*": [59, 104, 109, 121, 129, 138, 151, 156, 164, 173, 177, 188, 197, 205, 227, 243, 255, 256, 540, 545, 595, 598, 620, 625], "ζ = 1/4": [91, 108, 128, 131, 137, 151, 151, 151, 171, 185, 186, 202, 205, 211, 218, 226, 253, 258, 526, 526, 602, 607, 608, 611], "ζ = 1/3*": [107, 107, 138, 139, 139, 140, 147, 147, 177, 184, 199, 199, 211, 211, 213, 213, 264, 265, 517, 520, 607, 607, 612, 612], "ζ = 1/2": [91, 101, 105, 113, 133, 135, 150, 163, 167, 170, 178, 193, 197, 215, 218, 221, 230, 247, 532, 539, 541, 545, 626, 638]}, "(0, 0, ζ)": {"ζ = 0": [0, 0, 0, 80, 80, 101, 101, 114, 121, 121, 176, 178, 178, 182, 182, 243, 251, 277, 573, 573, 577, 577, 606, 609], "ζ = 1/8*": [13, 13, 20, 77, 77, 103, 103, 111, 120, 120, 178, 178, 179, 182, 182, 237, 256, 276, 573, 573, 577, 577, 606, 609], "ζ = 1/4*": [26, 26, 39, 70, 70, 101, 107, 107, 119, 119, 178, 178, 181, 181, 187, 228, 262, 276, 573, 573, 576, 576, 606, 608], "ζ = 3/8*": [38, 38, 57, 60, 60, 89, 111, 111, 117, 117, 179, 179, 181, 181, 197, 218, 267, 274, 574, 574, 576, 576, 607, 608], "ζ = 1/2": [49, 49, 49, 49, 74, 74, 114, 114, 114, 114, 180, 180, 180, 180, 207, 207, 271, 271, 575, 575, 575, 575, 607, 607]}}, "density_of_states": {"bin_width_cm-1": 40, "percent_of_modes": [0, 3, 12, 19, 18, 13, 9, 0, 0, 0, 0, 0, 0, 8, 7, 8, 1]}, "mean_frequency_cm-1": 272, "mean_frequency_by_element_cm-1": {"Mo": 186, "Ga": 152, "C": 563}, "debye_temperature_of_the_mean_frequency_K": 521, "widest_gap_cm-1": 240, "branch_groups": [{"branches": 18, "range_cm-1": [0, 277], "kinetic_energy_percent": {"Mo": 65, "Ga": 33}}, {"branches": 6, "range_cm-1": [517, 647], "kinetic_energy_percent": {"C": 96}}], "zero_point_energy_meV_per_atom": 50.5, "vibrational_free_energy_meV_per_atom": {"50 K": 50, "100 K": 48, "200 K": 35, "298 K": 12, "600 K": -95, "1000 K": -295}, "vibrational_entropy_J_per_K_mol_atoms": {"50 K": 1.8, "100 K": 7.4, "200 K": 17.9, "298 K": 25.8, "600 K": 41.6, "1000 K": 53.9}, "isochoric_heat_capacity_J_per_K_mol_atoms": {"50 K": 4.6, "100 K": 11.9, "200 K": 18.2, "298 K": 21.0, "600 K": 23.7, "1000 K": 24.5}, "isochoric_specific_heat_at_298_K_J_per_g_K": 0.307, "mean_on_site_force_constant_N_per_m": {"Mo": 228, "Ga": 107, "C": 231}, "rms_displacement_along_one_axis_at_298_K_Å": {"Mo": 0.06, "Ga": 0.083, "C": 0.069}, "rms_displacement_along_one_axis_at_0_K_Å": {"Mo": 0.033, "Ga": 0.043, "C": 0.053}, "rms_displacement_by_axis_at_298_K_Å": {"Mo": {"c": 0.064, "perpendicular to c": 0.059}, "Ga": {"c": 0.059, "perpendicular to c": 0.093}, "C": {"c": 0.077, "perpendicular to c": 0.064}}}, "ground_state": {"method": "r²SCAN", "program": "dft", "energy_above_hull_meV_per_atom": 46, "magnetic_order": "none"}, "notes_on_the_results": {"notes": ["The zone's boundary is listed only where a wave doubles the cell. The softest mode there has 72% of its kinetic energy on Mo and 24% on Ga, and moves the atoms mostly perpendicular to c."]}, "run_times": {"this_property": ["r²SCAN single point (8 atoms, 1,024 k-points): 15 s on 4 vCPUs (Intel Xeon).", "r²SCAN single point, 32 runs: from 20 s (8 atoms, 1,024 k-points) to 2.8 min (32 atoms, 256 k-points) on 16 vCPUs, summing to 40 min.", "phonopy, phonon spectrum and thermal properties from given force constants (8 atoms): 1 s on 4 vCPUs (Intel Xeon).", "phonopy, phonon density of states from given force constants (8 atoms): 2 s on 4 vCPUs (AMD EPYC).", "phonopy, phonon dispersion from given force constants (8 atoms): 2 s on 4 vCPUs (AMD EPYC).", "Together these used 11 vCPU-hours."]}}